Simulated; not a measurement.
{"formula": "VTeSe", "space_group": "C2/m", "property": "plasma frequency and Fermi velocity", "method": {"name": "r²SCAN+rVV10", "program": "The DFT code and BoltzTraP2 26.3.1", "known_error": "In our tests on 28 metals, its plasma frequencies missed the measured ones by 13% in the median and were mostly too high, most of all in the magnets Fe and FeSn, at 1.7 and 2.6 times the measured."}, "notes": ["BoltzTraP2 interpolated the bands from 4220 irreducible k-points. The sums over the Fermi surface are at 300 K, without spin–orbit coupling. The plasma frequency is Drude's, unscreened. All electrons are taken to have one mean free path λ, which isn't calculated. Correlations that make electrons heavier are left out.", "These are the figures of the magnetic order that is given, and can change much with that order.", "The remaining notes are on the crystal's structure and ground state.", "Without a U, r²SCAN+rVV10 can turn an insulating sulfide or selenide with moments into a metal, as r²SCAN did GaV₄S₈ in our tests, though most such metals had no gap in HSE06 either.", "r²SCAN+rVV10 can give a metal moments that are too large, or that the real one lacks, and can choose the wrong order."], "caution": "The crystal's structure or ground state is in some doubt; see the notes after the results.", "structure": {"cell": {"a": 13.245, "b": 3.385, "c": 6.449, "beta": 99.97}, "sites": [["V", "4i", 0.2452, 0, 0.2948], ["Te", "4i", 0.1314, 0, 0.8892], ["Se", "4i", 0.3753, 0, 0.6187]], "relaxed_in": "r²SCAN+rVV10", "starting_structure": "a calculated one from the Alexandria database"}, "values": {"plasma_frequency_eV": 2.19, "rms_fermi_velocity_1e5_m_per_s": 3.44, "resistivity_times_mean_free_path_1e-16_ohm_m2": 43.6, "lowest_plasma_frequency_eV": 0.8, "highest_plasma_frequency_eV": 3.36, "resistivity_times_mean_free_path_along_best_axis_1e-16_ohm_m2": 22.9, "resistivity_times_mean_free_path_along_worst_axis_1e-16_ohm_m2": 187}, "ground_state": {"method": "r²SCAN+rVV10", "program": "dft", "energy_above_hull_meV_per_atom": 76, "magnetic_order": "antiferromagnetic", "kind_of_order_is_decided_in_this_method": false}, "notes_on_the_results": {"notes": ["The plasma frequency is 3.36 eV along b, 1.56 along c and 0.80 normal to the bc plane, with a root mean square of 2.19. On their own k-mesh, these sums have 0.37 states per eV and atom at the Fermi level.", "The resistivity times λ is 22.9 × 10⁻¹⁶ Ω m² along b, 50.4 along c and 187 normal to the bc plane, with a harmonic mean of 43.6.", "The remaining notes are on the crystal's structure and ground state.", "The magnetic order is undecided, since the lowest states are too close to rank with confidence."]}, "run_times": {"this_property": ["r²SCAN+rVV10 single point with band energies, 17 runs (12 atoms, 324 k-points, spin-polarised): from 44 s (bands at 204 k-points) to 86 s (bands at 540 k-points) on 16 vCPUs, summing to 18 min.", "BoltzTraP2, band interpolation and Boltzmann transport, 4 runs (12 atoms): from 3 s (14 bands, 76 irreducible k-points) to 12 s (16 bands, 1,439 irreducible k-points) on 4 vCPUs (AMD EPYC), summing to 25 s.", "BoltzTraP2, band interpolation and Boltzmann transport (12 atoms, 16 bands, 4,220 irreducible k-points): 64 s on 32 vCPUs (AMD EPYC).", "Together these used 5.3 vCPU-hours."]}}